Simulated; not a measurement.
{"fragment": "H", "formula": "H", "covered_by": "H*, 8 in the cell, or 7.9 a nm²", "face": "RhAl(110)", "about": "Part of a network of reactions for the thermal atomic layer deposition of RhAl on itself. The slab was cut from the crystal at rev-vdW-DF2's lattice (a = 2.990 Å), and is 6.4 Å thick, with its lowest 50% of atoms held and Al and Rh outermost. In rev-vdW-DF2 it had the lowest surface energy of 8 endings of 5 low-index faces that aren't polar, each in its smallest cell, at chemical potentials midway between those of the film's equilibria with its two neighbouring solids. In rev-vdW-DF2's tests of this slab with Cl, CO and an adatom, a finer k-mesh than the energies' moved an energy of adsorption by up to 0.04 eV (2.3%), a wider cell (where the site was the same) by 0.009 eV (0.5%), and more held layers by 0.06 eV (3.7%), where the percentages are of those energies' mean size.", "method": "Plane-wave PAW DFT in our DFT code. rev-vdW-DF2 made the structures and vibrations, from starts that learned potentials proposed, and r²SCAN+rVV10, optB88-vdW and RPBE are single points on those structures. optB88-vdW is close kin to rev-vdW-DF2, so their agreement shows little. RPBE has no dispersion, so it binds large fragments too weakly, to the slab and to each other. A star marks what is adsorbed. Energies are electronic, with no zero-point energy unless they say so. PET-MAD ran with D3 dispersion. The slab is Al32Rh32, with its lowest 32 atoms held, in a cell of 1.01 nm² by 20 Å, with a dipole correction. Its k-mesh is 2×2 shifted for structures and 3×3 for energies, which are extrapolated from a Gaussian smearing of 0.2 eV. Each energy had a search for lower electronic states. rev-vdW-DF2's also tested for a magnet, and the other methods have spin only where it found one. In a bond or a structure the slab's atoms are marked (s) and the layer's (l), and z is from the slab's highest atom under the layer alone. Atoms count as bonded within 1.22 times the sum of their covalent radii plus 0.1 Å, and hollows of different stacking aren't told apart. Wavenumbers are with the slab held still, so by the reduced mass the stretch of a bond to one of its atoms is too low, by up to about half where that atom is much the lighter. The layer is held still too, so the stretch of a heavy atom's bond to one of its light atoms can be several times too low. The layer's copies are spectators, and whatever the equation names is added to them. Every structure has that same count, which stay whole on the slab but are arranged anew, and its energy is taken against the layer alone, as its own search arranged it, which needn't be the lowest way. What is added can squeeze the spectators into the rest of a small cell, which can cost more than on a wide face at this coverage. Only a metal atom that is added, bare or in a complex, may bond to spectators, and not if one of its ligands is their like. Any other bond to one counts as another species, and so as another step. Whether such a layer would form, or last at a process's temperature, isn't tested here.", "the_layer_alone_in_rev-vdW-DF2": {"copies_by_their_bonds": {"H to 1 Al and 2 Rh": 8}}, "known_errors": ["Against 9 binding energies of H, O and small molecules on Ru, Rh and Ir, derived from measurements, the mean absolute error was 0.33 eV (29% of the mean size) in rev-vdW-DF2, 0.49 (43%) in r²SCAN+rVV10, 0.33 (29%) in optB88-vdW and 0.29 (25%) in RPBE. In rev-vdW-DF2, all of them were too strong. RPBE's error is mostly that of NH₃ and two alkanes, which it binds too weakly or not at all. In rev-vdW-DF2, 7 differences between them of over 0.2 eV (0.61 on average) were 25% off, and 100% had the right sign. So rev-vdW-DF2 missed our pass mark (0.2 eV and 25%, with differences under 50% off and 85% right in sign). Trends between faces are barely tested. No measured case had a halogen, a precursor or a large ligand, or was on Mo or a compound.", "That check is of clean faces. Among spectators only two values were checked, water's binding among O on Ru and CO's barrier to burning among O on Rh (with 0.44 of a layer, against the measured 0.5), and the mean absolute error was 0.18 eV (20% of the mean size) in rev-vdW-DF2, 0.33 (37%) in r²SCAN+rVV10, 0.18 (21%) in optB88-vdW and 0.27 (30%) in RPBE. These are too few for a pass.", "A lower arrangement may exist. A fragment that is no step's reactant has seldom had such a start.", "Of 161 random states and tops on covered faces, a search twice as long from another seed found one lower by over 0.1 eV for 29 (18%), by 1.12 eV at most, and only a higher one for 25. It found one for 1 of the 2 that had none.", "In 14 random cases with no spin in the narrower cells, VASP's r²SCAN+rVV10 gave the saddles' heights over their two ends within 0.008 eV of this program's on average (1.0% of their mean size), and 0.04 eV at worst."], "search": "The learned potential PET-MAD relaxed 72 starts, and then 32 changes to the lowest. Some were set aside, as it bonded to a spectator (4 starts). Another learned potential relaxed the lowest again. DFT relaxed 5 of the proposed structures.", "reaction": "0.5 H2(g) → H*", "its_energy_eV": {"covered": {"rev-vdW-DF2": -0.04, "r²SCAN+rVV10": -0.15, "optB88-vdW": -0.01, "RPBE": 0.1, "range": "0.25 eV, of values near zero (0.14 eV without RPBE)", "signs": "differ, but only by RPBE's"}, "clean": {"rev-vdW-DF2": -0.49, "r²SCAN+rVV10": -0.6, "optB88-vdW": -0.43, "RPBE": -0.37}}, "rise_from_the_clean_face_eV": {"rev-vdW-DF2": 0.45, "r²SCAN+rVV10": 0.45, "optB88-vdW": 0.42, "RPBE": 0.47, "range": "0.05 eV, 11% of their mean size (0.03 eV without RPBE)", "signs": "agree"}, "in_rev-vdW-DF2": {"bonded": "H to 1 Rh", "bonded_on_the_clean_face": "H to 1 Al and 2 Rh", "bonds_to_the_slab_Å": {"H1–Rh(s)": [1.64]}, "bader_charge_e": -0.25, "work_function_eV": {"the_layer_alone": 4.93, "with_it": 4.89}, "wavenumbers_cm-1": "429 563 1742", "to_the_nearest_spectators_Å": ["H1–H(l) 2.28", "H1–H(l) 2.58", "H1–H(l) 3.07"], "structure_Å": "H1 0.00 0.00 1.31; Rh(s) 0.64 -0.74 -0.01; H(l) 0.19 -2.24 0.96; H(l) 1.49 2.10 1.31; H(l) -1.52 2.65 1.00"}, "run_times": ["a search for a fragment's layers with the learned potential PET-MAD (88 atoms): 1,037 s on 16 vCPUs (AMD EPYC).", "anneals by molecular dynamics, and relaxations with a learned potential, and not DFT (72 atoms): 106 s on one shared H100.", "relaxations with a learned potential, and not DFT, 2 runs (72 to 73 atoms): 1 s each on one shared H100.", "rev-vdW-DF2 relaxation of a slab in our DFT code, 9 runs (72 to 73 atoms): 28 to 69 s each on 16 vCPUs (AMD EPYC, Intel Xeon).", "rev-vdW-DF2 single point on a slab in our DFT code, with a search for lower electronic states, 5 runs (72 to 73 atoms): 27 to 260 s each on 16 vCPUs (AMD EPYC, Intel Xeon).", "a search for a fragment's poses with the learned potential PET-MAD (65 atoms): 48 s on 16 vCPUs (Intel Xeon).", "a search for a fragment's poses among spectators with the learned potential PET-MAD (73 atoms): 112 s on 16 vCPUs (AMD EPYC).", "r²SCAN+rVV10 single point on a slab in our DFT code, with a search for lower electronic states, 2 runs (72 to 73 atoms): 66 to 169 s each on 16 vCPUs (AMD EPYC, Intel Xeon).", "optB88-vdW single point on a slab in our DFT code, with a search for lower electronic states, 2 runs (72 to 73 atoms): 20 to 32 s each on 16 vCPUs (AMD EPYC, Intel Xeon).", "RPBE single point on a slab in our DFT code, with a search for lower electronic states, 2 runs (72 to 73 atoms): 25 to 31 s each on 16 vCPUs (Intel Xeon).", "rev-vdW-DF2 force constants of an adsorbate by finite differences in our DFT code (73 atoms): 43 s on 16 vCPUs (AMD EPYC)."]}